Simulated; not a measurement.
{"formula": "BaCo2Sn2", "space_group": "C2/c", "property": "magnetic ground state among collinear orders", "method": {"name": "r²SCAN", "program": "dft", "known_error": "On metals of V to Ni other than oxides and halides in our tests, it told rightly whether a magnet has a net moment or is an antiferromagnet in 82 of 96, made strong magnets' net moments 14% too large on average, and gave moments to 13 of 22 that have no magnetic order. Its competing phases and elements may have used any of our builds. Put on one zero, their energies agreed within 0.13 meV per atom in nine of ten, but about one magnetic run in fifty ended in another state."}, "notes": ["The moments are spins alone, and a site's is that within a sphere whose radius is about 0.4 of its atom's shortest bond.", "The values with spin–orbit coupling rest on a further run, with no atom moved and the spins started along c. All the others leave it out.", "r²SCAN puts the magnetic metals Cr, Fe and Co too low in energy beside many of their compounds, so one that has been made can seem unstable, most of all where that element is among its competing phases.", "Plain r²SCAN's moments in the antiferromagnetic metals that we tested were about right where the measured ones are large, but 1 to 2 μB too high where those are about 2 μB or less. Plain r²SCAN also gives moments, small or large, to many metals that have no magnetic order."], "caution": "Some of these results are doubtful; see the notes after them.", "values": {"magnetic_order": "antiferromagnetic", "kind_of_order_is_decided_in_this_method": true, "net_moment_μB_per_formula_unit": 0.0, "site_moments_μB": {"Co": [1.65, -1.65]}, "with_spin_orbit": {"sizes_of_spin_moments_μB": {"Co": 1.64}}, "without_it_on_the_same_k_points": {"sizes_of_spin_moments_μB": {"Co": 1.64}}, "list_of_orders": [{"order": "the ground state's order (spins opposed in none of the Co–Co pairs at 2.91 Å, all at 3.03 Å and none at 3.63 Å)", "energy_meV_per_magnetic_atom": -72}, {"order": "spins opposed in none of the Co–Co pairs at 2.91 Å, all at 3.03 Å and all at 3.63 Å", "energy_meV_per_magnetic_atom": -23}, {"order": "parallel spins", "energy_meV_per_magnetic_atom": 0}, {"order": "spins opposed in all of the Co–Co pairs at 2.91 Å, all at 3.03 Å and all at 3.63 Å", "energy_meV_per_magnetic_atom": 2.1}]}, "structure": {"cell": {"a": 11.275, "b": 6.467, "c": 8.604, "beta": 128.91}, "sites": [["Ba", "4e", 0, 0.1293, 0.25], ["Co", "8f", 0.0985, 0.3863, 0.9757], ["Sn", "8f", 0.191, 0.368, 0.7649]], "relaxed_in": "r²SCAN", "starting_structure": "a guess, made by putting other elements into a known structure and scaling its cell"}, "ground_state": {"method": "r²SCAN", "program": "dft", "energy_above_hull_meV_per_atom": 280}, "notes_on_the_results": {"notes": ["By their coarse meshes of k-points, the list's energies can be several meV off.", "The crystal's relaxation began in space group P2_1/c with 20 atoms in the primitive cell, and ended within 0.03 Å of the higher symmetry of space group C2/c.", "Started from a learned potential's guess instead, DFT relaxes the crystal into another form, with space group C2/c and 23.38 Å³ per atom, which is 8 meV per atom lower, and which the energy above the hull doesn't count. That form is antiferromagnetic, with moments of up to 1.68 μB within atomic spheres.", "Spins are parallel out to 2.91 Å, and opposed in all of the Co–Co pairs at 3.03 Å and in none at 3.63 Å. The spins form alternating (001) layers, 3.3 Å apart.", "This is the lowest state found from 64 collinear starts. The list's distances and energies, per Co, are from rougher runs with fewer k-points, on one structure close to the final one. With the two compared states relaxed and with the full k-points, this state lies 66 meV per Co below parallel spins. The list leaves out further states, from +16.0 up."]}}